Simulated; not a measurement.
{"formula": "UFe2B6", "space_group": "Immm", "property": "electric field gradients and quadrupole couplings", "method": {"name": "r²SCAN", "program": "dft", "known_error": "In our tests on 74 crystals, none a known magnet or with a U, 83 quadrupole couplings lay typically 10% from the measured ones, but small ones can be far off, and in four salts with nearly degenerate d orbitals Fe's Mössbauer splittings were mostly 1.6 to 3 times too large."}, "notes": ["The gradients are for atoms at rest. Vzz is the tensor's principal value of largest size. A coupling is the size of eQVzz/h, for the isotope's tabulated quadrupole moment Q (Stone, IAEA, INDC(NDS)-0833, 2021). A site's number counts its element's sites in the structure's order.", "Spin–orbit coupling is left out, which can move the gradients at and beside U. In our tests it moved some heavy elements' by next to nothing, and Bi's in Bi₂Se₃ by over half.", "The gradients are those of the magnetic state, whose order, uneven filling of the orbitals or slight distortion can give a site a gradient or an asymmetry that the structure's symmetry forbids. Where it makes a site's atoms differ, the largest is given. An NQR line leaves out the hyperfine field of that order, which would split it.", "The remaining notes are on the crystal's structure and ground state.", "A partly filled 5f shell has several states in r²SCAN, and a calculation can end in one that is up to 0.1 eV per atom above the lowest, with another gap and another ranking of the magnetic orders. In our tests, r²SCAN's volumes for metals with moments on uranium ran from 4% too small to 7% too large.", "DFT can miss strong correlation in the 5f bands of uranium, so the real states at the Fermi level may be quite different.", "r²SCAN can give a metal moments that are too large, or that the real one lacks, and can choose the wrong order."], "caution": "Some of these results are doubtful; see the notes after them.", "values": {"sites": {"U": {"Vzz_1e21_V_per_m2": null}, "Fe": {"Vzz_1e21_V_per_m2": -5.53, "asymmetry": 0.56}, "B1": {"Vzz_1e21_V_per_m2": 0.66, "asymmetry": 0.15, "Vzz_axis": "along a", "isotope": "11B", "quadrupole_coupling_size_MHz": 0.648, "highest_NQR_line_MHz": 0.325}, "B2": {"Vzz_1e21_V_per_m2": 0.49, "asymmetry": 0.94, "Vzz_axis": "at 82° to its shortest bond (to B)", "isotope": "11B", "quadrupole_coupling_size_MHz": 0.476, "highest_NQR_line_MHz": 0.271}}}, "structure": {"cell": {"a": 3.07, "b": 6.266, "c": 8.272}, "sites": [["U", "2a", 0, 0, 0], ["Fe", "4j", 0.5, 0, 0.3453], ["B", "4h", 0, 0.1442, 0.5], ["B", "8l", 0, 0.2413, 0.3057]], "relaxed_in": "r²SCAN", "starting_structure": "a calculated one from the Materials Project"}, "ground_state": {"method": "r²SCAN", "program": "dft", "energy_above_hull_meV_per_atom": 0, "magnetic_order": "antiferromagnetic", "kind_of_order_is_decided_in_this_method": false}, "notes_on_the_results": {"notes": ["In 10²¹ V/m², Vzz comes out as +12.1 (asymmetry 0.45) at U. That isn't given as a value, since the f shell may be partly filled, and this calculation can't be relied on for which of its orbitals are filled.", "By Löwdin's projections, B1's p orbital along the axis of Vzz holds 0.86 electrons, and the two across it 0.87 each on average; B2's p orbital along the axis of Vzz holds 0.83 electrons, and the two across it 0.87 each on average. These counts move charge from anions to cations, so they compare only between sites with like neighbours, and to about 0.03 electron. In our tests an imbalance of under 0.2 electron followed the gradient poorly.", "At Fe, a coarser mesh of k-points may change the gradient by up to a quarter, or by 0.04 × 10²¹ V/m² where it is small.", "Where the asymmetry is near 1, Vzz's sign and axis say little.", "The remaining notes are on the crystal's structure and ground state.", "The ground state's moments on uranium are the spins alone, without the orbital moments that spin–orbit coupling brings. The real moments on uranium, and their order, may be quite different, and in many such metals they vanish.", "The magnetic order is undecided, since the lowest states are too close to rank with confidence."]}, "run_times": {"this_property": ["r²SCAN single point with electric field gradients, 2 runs (18 atoms, spin-polarised): 62 s (1,248 k-points) and 87 s (560 k-points) on 16 vCPUs (AMD EPYC).", "r²SCAN single point (18 atoms, 560 k-points, spin-polarised): 88 s on 16 vCPUs (AMD EPYC).", "Together these used 63 vCPU-minutes."]}}